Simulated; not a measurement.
{"formula": "Ba3Sn2Ge2", "space_group": "Immm", "property": "orbital make-up of the electronic states", "method": {"name": "r²SCAN, with Löwdin's projections of the states", "program": "our DFT code", "known_error": "In our tests on 61 crystals, our DFT code and VASP agreed within 0.05 eV on a centre and 1 point on a share nine times in ten, but another choice of orbitals often changes a share by 10 to 60% of itself, and typically moves a centre by 0.1 eV, or by 0.3 for an early metal's d and 0.7 for a metal's p."}, "notes": ["Our DFT code projects the states on free atoms' orbitals, made orthogonal by Löwdin's method, and our own script averages over energy, so counts and shares are approximate.", "A shell's centre is the mean energy of the middle 80% of its filled states, over all its element's atoms, and its marks are the means around their 10% and 90% points. Its count includes its share of the bonds, so a formally empty shell has one too.", "Energies are from the Fermi level, and states are counted down to −17 eV. A shell may have gaps between its marks, so its centre is a mean and needn't be a level. Weight in a distant band can pull a mark far out, and the centre too.", "Densities of states are of both spins, and are converged to about 5%, except beside narrow peaks and in dips. Those at the Fermi level are averaged over about 0.1 eV, so beside a steep edge they take in its tail.", "The rest of the states lies in shells that aren't named, such as most elements' outer s, or in no orbital, as between the atoms. Most metals' empty p shells aren't projected on, so their neighbours' counts and shares take in part of that weight.", "The empty d shell of Ba is projected on for the shares, and not for the counts.", "The d shell of Ba is wide enough to take in part of the neighbours' states, so its weight at the Fermi level can be too high.", "These states are calculated without spin–orbit coupling, which would split Ba 5p and Sn 5p."], "values": {"filled_shells": {"Ba 5p": {"electrons_per_atom": 6.0, "centre_eV": -14.14, "lower_mark_eV": -14.4, "upper_mark_eV": -13.9}, "Sn 5s": {"electrons_per_atom": 1.6, "centre_eV": -7.26, "lower_mark_eV": -9.7, "upper_mark_eV": -4.2}, "Sn 5p": {"electrons_per_atom": 3.4, "centre_eV": -2.14, "lower_mark_eV": -6.6, "upper_mark_eV": -0.7}, "Ge 4s": {"electrons_per_atom": 1.5, "centre_eV": -8.58, "lower_mark_eV": -10.3, "upper_mark_eV": -4.0}, "Ge 4p": {"electrons_per_atom": 3.2, "centre_eV": -2.77, "lower_mark_eV": -7.6, "upper_mark_eV": -0.7}}, "states_at_the_fermi_level_per_eV_per_atom": 0.58, "mean_states_per_eV_per_atom_in_ranges_from_the_fermi_level": {"−1.5 to 0 eV": 0.44, "−0.3 to 0 eV": 0.55, "0 to 0.3 eV": 0.49, "0 to 1.5 eV": 0.61}, "shares_at_the_fermi_level_percent": {"Ba 5d": 43, "Ge 4p": 24, "Sn 5p": 20, "Ge 4s": 6, "Sn 5s": 2, "the rest": 6}, "states_at_the_fermi_level_per_eV_per_atom_of_its_element": {"Ba 5d": 0.58, "Sn 5s": 0.036, "Sn 5p": 0.41, "Ge 4s": 0.12, "Ge 4p": 0.48}}, "structure": {"cell": {"a": 4.564, "b": 5.213, "c": 20.342}, "sites": [["Ba", "2a", 0, 0, 0], ["Ba", "4j", 0.5, 0, 0.1788], ["Sn", "4j", 0.5, 0, 0.3609], ["Ge", "4i", 0, 0, 0.4371]], "relaxed_in": "r²SCAN", "starting_structure": "a calculated one from the Alexandria database"}, "ground_state": {"method": "r²SCAN", "program": "our DFT code", "energy_above_hull_meV_per_atom": 71, "magnetic_order": "none"}, "notes_on_the_results": {"notes": ["Within 1.5 eV of the Fermi level the density of states, per eV and atom and averaged over about 0.1 eV, is highest (1.02) at +0.55 eV. It stays above half of that from +0.23 to +0.72 eV. Within 1.5 eV of the Fermi level it is lowest (0.34) at −0.90 eV."]}, "run_times": {"this_property": ["Our DFT code, r²SCAN single point with density of states, 2 runs (7 atoms, 8×8×8 k-mesh, 15×15×15 k-mesh for the density of states): 40 to 46 s each on 16 vCPUs (AMD EPYC).", "Of these, the runs added for the analysis of the shells (methods run: r²SCAN) used 12 vCPU-minutes.", "Of these, the runs added for the analysis of the Fermi level (methods run: r²SCAN) used 11 vCPU-minutes.", "A calculation may also rest on runs that weren't added for it."]}}